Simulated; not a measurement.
{"material": "amorphous Si₅₃Li₂₉Al₁₈ oxide", "family": "silicate glasses and oxynitrides", "design": {"base": "Si", "second": "Al", "second_percent": 18, "third": "Li", "third_percent": 29, "fourth": null, "fourth_percent": 0, "nitrogen": 0}, "nominal_atomic_percent": {"Al": 7.27, "Li": 11.72, "O": 59.6, "Si": 21.41}, "method": "One cell of this glass, which learned potentials quenched from the melt and DFT then relaxed. One cell's values scatter about the glass's. Springs kept the hot anions from pairing. So fast a quench leaves more disorder than a real glass has, and the composition may really crystallise or unmix. VASP then calculated the cells in r²SCAN+rVV10 at one k-point, without spin. A cell counts as relaxed if no force is over 0.15 eV/Å. A learned potential proposes how the ions follow a strain or a field, and directions in which it slides are pinned. That can leave one cell's modulus a fifth too high. The moduli are Voigt's averages, an upper bound. Neighbours are counted within 1.32 times the cation's usual distance to its three nearest anions, and their means are over the cations. The mean bond length averages each kind of bond's median. The formation energy is from the elements' crystals and molecules, whose runs had their own cutoff and k-meshes, with no correction. The electrons' responses are plain r²SCAN's. The spectrum is of independent electrons on a finer mesh, with the empty bands raised by HSE06's shift. Tauc's line is fitted where α is 30,000 to 200,000 per cm, and no gap is given where it ends well below the cells' lowest transitions. The index is at 633 nm, from ε∞ in a finite field, with that spectrum's dispersion.", "check_against_measurements": {"summary": "Against measurements on dense films and bulk glasses of oxides and oxynitrides, this method's mean error, and its root-mean-square error in a change, were: density 1% low and 5% (45 cases); Young's modulus 18% low and 21% (29 cases); index 1% high and 3% (34 cases); dielectric constant κ 3% low and 37% (76 cases); Tauc gap 13% low and 23% (31 cases, and 1 with no value). Over amorphous materials of all sorts, they were 1% high and 2% for 50 bond lengths, and 1% high and 13% for 53 coordination numbers. No formation energy or thermal conductivity was compared.", "properties": {"density": {"bar": "met", "least_change_taken_as_resolved": "12%"}, "Young's modulus": {"bar": "missed, with an error in a change of 21% (23% among films), against a bar of 11% and 64% for predicting no change", "least_change_taken_as_resolved": "26%"}, "refractive index": {"bar": "missed, with an error in a change of 4.1% among films, against a bar of 3.5% and 19% for predicting no change", "least_change_taken_as_resolved": "7%"}, "dielectric constant κ": {"bar": "missed, with an error in a change of 37% (45% among films), against a bar of 15% and 90% for predicting no change", "least_change_taken_as_resolved": "57%"}, "Tauc gap": {"bar": "missed, with an error in a change of 23%, against a bar of 9% and 39% for predicting no change", "least_change_taken_as_resolved": "26%"}, "mean bond length": {"bar": "missed, with an error in a change of 2.7% among films, against a bar of 2% and 22% for predicting no change", "least_change_taken_as_resolved": "4%"}, "mean coordination number": {"bar": "missed, with an error in a change of 13% (15% among films), against a bar of 10% and 69% for predicting no change", "least_change_taken_as_resolved": "17%"}}}, "atoms_in_the_cell": {"Al": 7, "Li": 11, "O": 58, "Si": 21}, "density_g_per_cm3": 2.402, "youngs_modulus_gpa": 68.367, "mean_coordination": 3.974, "mean_bond_length_angstrom": 1.747, "formation_energy_ev_per_atom": -2.919, "bulk_modulus_gpa": 37.57, "shear_modulus_gpa": 28.564, "failures": [], "structure_from_the_learned_potential": {"cubic_cell_side_angstrom": 10.729, "positions_angstrom": {"Al": [[0.37, 8.593, 3.913], [9.158, 9.31, 9.702], [1.369, 1.592, 6.217], [8.132, 1.484, 9.716], [9.999, 2.957, 4.526], [5.134, 0.339, 2.343], [2.604, 10.523, 3.865]], "Li": [[8.811, 7.628, 6.899], [1.364, 5.999, 8.889], [3.133, 2.081, 0.725], [0.262, 4.246, 7.135], [0.133, 0.744, 10.613], [9.636, 6.051, 5.233], [7.309, 4.337, 0.158], [7.769, 0.852, 4.192], [7.378, 4.981, 3.276], [7.635, 10.642, 1.305], [1.823, 0.982, 8.791]], "O": [[0.876, 10.285, 3.171], [9.262, 9.145, 7.888], [8.218, 10.605, 10.28], [3.669, 4.029, 5.938], [7.135, 2.086, 5.715], [1.031, 8.483, 7.365], [0.142, 9.894, 9.518], [6.039, 4.16, 4.699], [5.967, 9.781, 1.392], [4.03, 4.402, 0.55], [2.0, 3.44, 1.603], [3.295, 10.48, 2.081], [6.707, 3.974, 1.958], [5.152, 2.482, 7.454], [3.67, 4.301, 8.584], [9.584, 1.332, 3.911], [9.566, 9.23, 4.561], [8.019, 7.164, 5.23], [0.042, 3.829, 3.252], [7.432, 1.411, 8.167], [6.998, 9.639, 4.584], [5.648, 5.664, 9.749], [5.714, 0.104, 6.544], [4.723, 8.67, 5.712], [9.399, 10.156, 1.918], [7.345, 4.393, 7.065], [9.712, 5.666, 7.108], [2.078, 0.678, 10.638], [2.074, 8.611, 0.62], [2.494, 2.218, 7.486], [2.266, 1.161, 4.829], [3.001, 6.421, 9.968], [6.822, 1.215, 2.592], [9.096, 8.089, 0.218], [7.125, 2.354, 0.115], [0.649, 0.313, 7.214], [8.708, 4.483, 9.355], [10.304, 4.024, 0.664], [3.805, 4.414, 3.291], [4.103, 9.813, 10.34], [0.095, 1.633, 1.686], [0.63, 4.311, 8.972], [8.597, 4.045, 4.723], [5.214, 6.958, 7.585], [4.627, 10.629, 4.055], [7.68, 6.662, 8.379], [0.513, 7.153, 5.09], [6.172, 8.274, 9.779], [2.074, 8.983, 4.811], [9.81, 2.136, 9.65], [4.501, 7.629, 0.989], [2.475, 6.13, 1.773], [4.818, 1.905, 1.487], [4.708, 6.247, 4.965], [2.844, 6.992, 6.551], [0.181, 2.845, 5.969], [10.665, 7.826, 2.405], [8.055, 8.065, 2.708]], "Si": [[9.346, 8.446, 1.757], [4.506, 4.671, 4.717], [5.537, 9.943, 5.22], [4.414, 7.202, 6.217], [3.085, 4.62, 1.875], [2.775, 10.125, 0.534], [10.143, 3.721, 9.79], [5.275, 8.892, 0.268], [4.097, 5.165, 9.856], [6.387, 2.466, 1.574], [6.357, 1.484, 7.05], [0.378, 3.253, 1.83], [0.084, 9.71, 7.898], [8.433, 5.261, 7.935], [3.73, 3.215, 7.352], [7.303, 3.704, 5.602], [6.175, 6.942, 8.868], [8.161, 8.453, 4.32], [1.625, 7.891, 5.979], [10.333, 0.473, 2.766], [2.948, 7.256, 0.701]]}}, "structure_relaxed_by_dft": {"cubic_cell_side_angstrom": 10.721, "positions_angstrom": {"Al": [[0.38, 8.576, 3.9], [9.148, 9.31, 9.693], [1.363, 1.594, 6.215], [8.129, 1.499, 9.719], [9.992, 2.95, 4.533], [5.133, 0.352, 2.354], [2.604, 10.519, 3.864]], "Li": [[8.811, 7.617, 6.892], [1.368, 6.03, 8.861], [3.158, 2.125, 0.642], [0.289, 4.251, 7.142], [0.117, 0.749, 10.613], [9.633, 6.01, 5.207], [7.268, 4.366, 0.139], [7.766, 0.842, 4.202], [7.351, 5.03, 3.273], [7.634, 10.661, 1.316], [1.807, 0.957, 8.778]], "O": [[0.884, 10.27, 3.162], [9.236, 9.146, 7.88], [8.225, 10.612, 10.28], [3.648, 4.012, 5.931], [7.134, 2.075, 5.711], [1.012, 8.467, 7.352], [0.145, 9.887, 9.502], [6.024, 4.144, 4.703], [5.971, 9.78, 1.412], [4.02, 4.385, 0.541], [1.99, 3.434, 1.584], [3.302, 10.461, 2.095], [6.668, 4.01, 1.956], [5.144, 2.467, 7.443], [3.677, 4.295, 8.571], [9.589, 1.323, 3.922], [9.562, 9.201, 4.552], [7.998, 7.137, 5.22], [0.061, 3.819, 3.272], [7.438, 1.426, 8.168], [6.995, 9.62, 4.571], [5.657, 5.655, 9.745], [5.731, 0.081, 6.556], [4.717, 8.658, 5.702], [9.393, 10.139, 1.922], [7.343, 4.386, 7.059], [9.715, 5.666, 7.102], [2.076, 0.684, 10.639], [2.081, 8.607, 0.622], [2.485, 2.205, 7.49], [2.256, 1.163, 4.826], [3.015, 6.424, 9.956], [6.818, 1.238, 2.601], [9.088, 8.079, 0.204], [7.127, 2.373, 0.124], [0.637, 0.31, 7.192], [8.699, 4.493, 9.355], [10.276, 4.031, 0.686], [3.795, 4.388, 3.286], [4.111, 9.814, 10.343], [0.083, 1.634, 1.688], [0.638, 4.329, 8.99], [8.59, 4.037, 4.711], [5.206, 6.95, 7.584], [4.629, 10.641, 4.066], [7.68, 6.665, 8.364], [0.52, 7.131, 5.071], [6.173, 8.272, 9.776], [2.074, 8.972, 4.802], [9.802, 2.15, 9.652], [4.511, 7.62, 0.998], [2.48, 6.124, 1.773], [4.812, 1.905, 1.481], [4.692, 6.232, 4.96], [2.839, 6.986, 6.56], [0.175, 2.847, 5.98], [10.671, 7.814, 2.389], [8.057, 8.028, 2.699]], "Si": [[9.344, 8.428, 1.746], [4.491, 4.653, 4.712], [5.537, 9.931, 5.218], [4.409, 7.192, 6.213], [3.081, 4.608, 1.87], [2.778, 10.124, 0.545], [10.133, 3.736, 9.8], [5.284, 8.89, 0.28], [4.1, 5.159, 9.845], [6.374, 2.489, 1.58], [6.36, 1.476, 7.052], [0.375, 3.252, 1.837], [0.071, 9.701, 7.88], [8.43, 5.26, 7.927], [3.723, 3.203, 7.348], [7.296, 3.695, 5.594], [6.177, 6.94, 8.863], [8.151, 8.43, 4.31], [1.621, 7.877, 5.971], [10.331, 0.468, 2.765], [2.955, 7.252, 0.702]]}}, "run_times": ["melt and quench on the learned potential PET-MAD-S 1.6 (with VASP's single points, to correct its pressure), 6 runs (97 to 103 atoms): 4,371 to 7,647 s each on 4 vCPUs (AMD EPYC).", "r²SCAN+rVV10 relaxation in VASP, 6 runs (97 to 103 atoms): 180 to 737 s each on 16 vCPUs (AMD EPYC, Intel Xeon).", "r²SCAN response to a field in VASP, 4 runs (97 to 103 atoms): 636 to 866 s each on 16 vCPUs (AMD EPYC, Intel Xeon).", "r²SCAN+rVV10 force constants in VASP, 4 runs (97 to 103 atoms): 374 to 464 s each on 16 vCPUs (AMD EPYC, Intel Xeon).", "r²SCAN+rVV10 elastic constants in VASP, 6 runs (97 to 103 atoms): 523 to 1,084 s each on 16 vCPUs (AMD EPYC, Intel Xeon).", "HSE06 levels in VASP, 4 runs (97 to 103 atoms): 87 to 138 s each on 16 vCPUs (AMD EPYC, Intel Xeon).", "r²SCAN optical spectrum in VASP, 4 runs (97 to 103 atoms): 236 to 906 s each on 16 vCPUs (AMD EPYC, Intel Xeon).", "r²SCAN response to a field in VASP (again, by damped steps, as the Born charges had missed their sum rule) (103 atoms): 1,334 s on 16 vCPUs (AMD EPYC)."]}